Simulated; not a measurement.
{"formula": "YMgSi2", "space_group": "Pnma", "property": "electric field gradients and quadrupole couplings", "method": {"name": "r²SCAN", "program": "dft", "known_error": "In our tests on 74 crystals, 83 quadrupole couplings of various elements lay typically 10% from the measured ones, and within 25% four times in five, though small ones can be far off."}, "notes": ["The gradients are for atoms at rest. Vzz is the tensor's principal value of largest size. A coupling is the size of eQVzz/h, for the isotope's tabulated quadrupole moment Q (Stone, IAEA, INDC(NDS)-0833, 2021). A site's number counts its element's sites in the structure's order."], "caution": "Some of these results are doubtful; see the notes after them.", "values": {"sites": {"Y": {"Vzz_1e21_V_per_m2": -4.76, "asymmetry": 0.45}, "Mg": {"Vzz_1e21_V_per_m2": 0.41, "asymmetry": 0.71, "Vzz_axis": "along b", "isotope": "25Mg", "quadrupole_coupling_size_MHz": 2.0, "highest_NQR_line_MHz": 0.554}, "Si1": {"Vzz_1e21_V_per_m2": -2.45, "asymmetry": 0.16}, "Si2": {"Vzz_1e21_V_per_m2": 1.27, "asymmetry": 0.82}}}, "structure": {"cell": {"a": 7.962, "b": 3.751, "c": 10.596}, "sites": [["Y", "4c", 0.1281, 0.25, 0.145], ["Mg", "4c", 0.4969, 0.25, 0.8906], ["Si", "4c", 0.165, 0.25, 0.8188], ["Si", "4c", 0.2508, 0.25, 0.4434]], "relaxed_in": "r²SCAN", "starting_structure": "a calculated one from the Alexandria database"}, "ground_state": {"method": "r²SCAN", "program": "dft", "energy_above_hull_meV_per_atom": 80, "magnetic_order": "none"}, "notes_on_the_results": {"notes": ["At Y, Si1 and Si2, a coarser mesh of k-points may change the gradient by up to a quarter, or by 0.04 × 10²¹ V/m² where it is small.", "Where the asymmetry is near 1, Vzz's sign and axis say little.", "The remaining notes are on the crystal's structure and ground state.", "Another structure of this formula, one built by analogy with a form of CeMgSi₂, in space group I4_1/amd, lies 40 meV per atom below the crystal."]}, "run_times": {"this_property": ["r²SCAN single point with electric field gradients, 2 runs (16 atoms): 11 s (300 k-points) and 14 s (630 k-points) on 16 vCPUs (Intel Xeon)."]}}